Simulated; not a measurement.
{"formula": "RbSrIrH6", "space_group": "F-43m", "property": "Bader charges", "method": {"name": "r²SCAN, with Bader's analysis of the density", "program": "our DFT code", "known_error": "In our tests on over 100 crystals, our DFT code's and VASP's mean charges of an element differed by 0.01 e in the median, and by about 0.3 e at most, in perchlorates, where our DFT code's match a calculation with all the electrons."}, "notes": ["A Bader charge is not an oxidation state: in a salt it's usually smaller, and in an alloy it also counts how the atoms share the space.", "Our own script averages the atoms' charges, and gives any maximum of the density on a bond between two like atoms of a non-metal or metalloid to those atoms.", "The values leave out spin–orbit coupling.", "The remaining notes are on the crystal's structure and ground state.", "The gap in r²SCAN is typically 20 to 30% too narrow, by our tests.", "With spin–orbit coupling a gap in r²SCAN is usually too narrow, so it needn't be nearer the real one than the gap without."], "values": {"mean_charges_e": {"Rb": 0.77, "Sr": 1.6, "Ir": 0.04, "H": -0.4}, "mean_basin_volumes_Å3": {"Rb": 23.7, "Sr": 20.6, "Ir": 19.6, "H": 10.0}}, "structure": {"cell": {"a": 7.922}, "sites": [["Rb", "4a", 0, 0, 0], ["Sr", "4b", 0.5, 0.5, 0.5], ["Ir", "4c", 0.25, 0.25, 0.25], ["H", "24g", 0.0383, 0.25, 0.25]], "relaxed_in": "r²SCAN", "starting_structure": "a calculated one, made by putting other elements into a structure from the Materials Project or the Crystallography Open Database and relaxing it with the learned potential PET-OMat"}, "ground_state": {"method": "r²SCAN", "program": "our DFT code", "energy_above_hull_meV_per_atom": 0, "magnetic_order": "none"}, "run_times": {"this_property": ["Our DFT code, r²SCAN single point with Bader charges (9 atoms, 7×7×7 k-mesh): 9 s on 4 vCPUs (Intel Xeon)."]}}